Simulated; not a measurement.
{"material": "amorphous C₈₀Si₂₀ at 3.101 g/cm³", "family": "covalent amorphous films", "design": {"base": "C", "second": "Si", "second_percent": 20, "third": null, "third_percent": 0, "fourth": null, "fourth_percent": 0, "packing": 105}, "nominal_atomic_percent": {"C": 80.0, "Si": 20.0}, "method": "One cell of this glass, which learned potentials quenched from the melt and DFT then relaxed. One cell's values scatter about the glass's. Springs hindered gas molecules from forming while it was hot, and where there is Si they also hinder any O from bonding to C or H. The density is an input. So fast a quench leaves far more dangling bonds than a real film has, and the composition may really crystallise or unmix. VASP then calculated the cells in r²SCAN+rVV10 at one k-point, without spin. A cell counts as relaxed if no force is over 0.15 eV/Å. A learned potential proposes how the ions follow a strain or a field, and directions in which it slides are pinned. That can leave one cell's modulus a fifth too high. The moduli are Voigt's averages, an upper bound. Neighbours are counted within 0.4 Å of the sum of their covalent radii but not across four-membered rings, and their means are over the atoms other than hydrogen. The mean bond length averages each kind of bond's median, and leaves out bonds to hydrogen. The formation energy is from the elements' crystals and molecules, whose runs had their own cutoff and k-meshes, with no correction. The electrons' responses are plain r²SCAN's. The spectrum is of independent electrons on a finer mesh, with the empty bands raised by HSE06's shift. The index is at 633 nm, from ε∞ in a finite field, with that spectrum's dispersion. A defect's absorption can pull a cell's index below √ε∞.", "check_against_measurements": {"summary": "Against measurements on deposited films, at their measured densities, this method's mean error, and its root-mean-square error in a change, were: Young's modulus 15% high and 31% (9 cases, and 4 with no value); index 31% high and 76% (10 cases, and 7 with no value); dielectric constant κ 4% low and 23% (13 cases, and 1 with no value). Over amorphous materials of all sorts, they were 1% high and 2% for 50 bond lengths, and 1% high and 13% for 53 coordination numbers. The index did no better than predicting no change. No formation energy or thermal conductivity was compared.", "properties": {"Young's modulus": {"bar": "missed, with an error in a change of 31%, against a bar of 22% and 143% for predicting no change", "least_change_taken_as_resolved": "37%"}, "dielectric constant κ": {"bar": "missed, with an error in a change of 23%, against a bar of 15% and 40% for predicting no change", "least_change_taken_as_resolved": "27%"}, "mean bond length": {"bar": "missed, with an error in a change of 2.7% among films, against a bar of 2% and 22% for predicting no change", "least_change_taken_as_resolved": "4%"}, "mean coordination number": {"bar": "missed, with an error in a change of 13% (15% among films), against a bar of 10% and 69% for predicting no change", "least_change_taken_as_resolved": "17%"}}, "failed": {"refractive index": "an error in a change of 76%, against a bar of 3.5% and 18% for predicting no change"}}, "atoms_in_the_cell": {"C": 80, "Si": 20}, "density_g_per_cm3": 3.101, "youngs_modulus_gpa": 422.801, "mean_coordination": 3.76, "mean_bond_length_angstrom": 1.677, "formation_energy_ev_per_atom": 0.591, "pressure_gpa": 17.105, "bulk_modulus_gpa": 285.719, "shear_modulus_gpa": 168.666, "hse06_gap_between_levels_at_gamma_ev": 0.439, "failures": ["It gave no response to a field. Its gap in r²SCAN is under 0.25 eV, which is too narrow for a finite field."], "structure_from_the_learned_potential": {"cubic_cell_side_angstrom": 9.342, "positions_angstrom": {"C": [[6.603, 3.383, 9.144], [4.325, 4.532, 2.396], [4.366, 5.753, 5.703], [4.663, 0.204, 0.583], [4.435, 3.434, 6.316], [8.731, 7.367, 4.951], [3.017, 5.766, 5.992], [6.609, 2.355, 6.857], [7.338, 2.941, 0.863], [0.869, 4.806, 5.83], [3.748, 3.374, 2.919], [6.656, 1.035, 4.943], [2.941, 3.291, 6.357], [2.999, 8.363, 5.735], [5.118, 2.395, 6.959], [2.243, 7.064, 6.057], [7.223, 8.65, 9.022], [2.998, 7.71, 0.74], [8.545, 4.589, 3.201], [4.981, 7.038, 5.29], [3.986, 1.125, 3.963], [7.429, 5.396, 6.219], [6.999, 3.451, 7.755], [5.837, 2.044, 2.77], [8.74, 8.668, 8.82], [5.067, 4.553, 5.726], [4.546, 1.566, 7.906], [6.567, 0.487, 8.436], [1.615, 4.457, 2.652], [7.668, 5.793, 3.258], [2.402, 2.643, 7.722], [8.156, 0.085, 1.692], [9.17, 0.705, 4.035], [6.415, 7.454, 8.391], [4.536, 2.166, 3.155], [1.981, 0.135, 5.549], [5.964, 6.831, 4.268], [6.547, 5.632, 4.123], [3.591, 5.736, 2.37], [5.695, 8.797, 1.586], [9.339, 8.909, 0.93], [2.248, 5.694, 2.668], [6.84, 2.301, 5.418], [7.082, 0.975, 7.209], [8.601, 2.271, 2.855], [4.009, 8.365, 9.159], [1.568, 5.018, 9.053], [7.395, 4.743, 7.449], [5.628, 4.34, 1.733], [4.506, 9.108, 3.78], [4.434, 4.728, 8.911], [5.081, 7.247, 9.124], [4.247, 6.045, 8.694], [5.336, 7.296, 1.347], [8.043, 7.307, 3.487], [7.046, 8.96, 1.089], [1.438, 6.89, 3.047], [7.192, 3.431, 4.701], [4.043, 8.059, 4.738], [6.637, 7.826, 3.596], [0.239, 2.24, 4.0], [2.167, 8.232, 3.044], [7.947, 6.815, 6.148], [6.548, 3.199, 2.146], [6.612, 0.912, 3.44], [6.5, 4.685, 5.199], [3.107, 1.384, 8.098], [8.081, 0.85, 2.972], [7.596, 3.386, 3.21], [2.351, 3.333, 3.045], [1.678, 7.461, 7.462], [3.605, 8.023, 3.205], [3.98, 7.126, 1.974], [5.349, 0.849, 8.812], [0.236, 4.424, 2.141], [6.672, 0.133, 6.022], [5.545, 4.165, 0.252], [1.69, 2.25, 3.707], [5.868, 9.0, 3.12], [2.294, 4.58, 6.036]], "Si": [[9.069, 3.793, 4.866], [0.242, 4.746, 7.678], [1.819, 9.054, 1.28], [0.073, 9.078, 5.529], [8.902, 0.687, 7.507], [2.495, 6.506, 8.789], [0.952, 6.478, 4.857], [1.624, 0.406, 3.708], [9.23, 7.339, 2.045], [9.124, 2.837, 1.145], [0.576, 2.557, 8.233], [2.958, 8.914, 7.575], [0.107, 5.544, 0.694], [6.343, 7.737, 6.487], [7.466, 5.894, 8.887], [6.599, 5.936, 1.679], [3.18, 1.487, 0.717], [2.862, 3.718, 9.189], [9.188, 7.227, 7.716], [2.778, 1.763, 5.173]]}}, "structure_relaxed_by_dft": {"cubic_cell_side_angstrom": 9.342, "positions_angstrom": {"C": [[6.658, 3.382, 9.131], [4.326, 4.536, 2.355], [4.36, 5.756, 5.672], [4.664, 0.215, 0.599], [4.467, 3.454, 6.341], [8.744, 7.379, 4.978], [3.028, 5.789, 6.027], [6.656, 2.331, 6.869], [7.313, 2.887, 0.859], [0.883, 4.791, 5.821], [3.74, 3.393, 2.918], [6.612, 1.03, 4.929], [2.97, 3.32, 6.377], [2.998, 8.366, 5.738], [5.15, 2.417, 7.0], [2.248, 7.077, 6.06], [7.211, 8.587, 9.029], [2.989, 7.723, 0.754], [8.567, 4.583, 3.207], [4.953, 7.03, 5.252], [3.947, 1.118, 3.925], [7.4, 5.425, 6.236], [7.101, 3.398, 7.74], [5.822, 2.06, 2.776], [8.738, 8.616, 8.845], [5.083, 4.55, 5.709], [4.574, 1.573, 7.905], [6.564, 0.416, 8.426], [1.594, 4.453, 2.571], [7.735, 5.803, 3.315], [2.404, 2.646, 7.703], [8.131, 0.088, 1.683], [9.159, 0.68, 4.025], [6.4, 7.394, 8.423], [4.51, 2.178, 3.14], [1.967, 0.148, 5.521], [5.992, 6.865, 4.296], [6.6, 5.652, 4.147], [3.584, 5.727, 2.352], [5.679, 8.791, 1.59], [9.342, 8.906, 0.932], [2.227, 5.682, 2.642], [6.833, 2.294, 5.423], [7.08, 0.912, 7.19], [8.599, 2.254, 2.866], [4.006, 8.382, 9.16], [1.504, 5.01, 9.049], [7.548, 4.705, 7.417], [5.666, 4.394, 1.751], [4.494, 9.103, 3.773], [4.453, 4.763, 8.911], [5.055, 7.246, 9.135], [4.206, 6.064, 8.686], [5.297, 7.298, 1.347], [8.079, 7.324, 3.531], [7.031, 8.931, 1.089], [1.433, 6.862, 3.044], [7.231, 3.428, 4.72], [4.028, 8.061, 4.72], [6.65, 7.849, 3.61], [0.235, 2.201, 4.001], [2.135, 8.203, 3.05], [7.956, 6.831, 6.174], [6.542, 3.204, 2.156], [6.586, 0.92, 3.425], [6.518, 4.692, 5.209], [3.116, 1.369, 8.077], [8.061, 0.844, 2.969], [7.606, 3.386, 3.209], [2.336, 3.355, 3.028], [1.682, 7.519, 7.462], [3.581, 8.009, 3.209], [3.943, 7.129, 1.972], [5.376, 0.831, 8.817], [0.205, 4.421, 2.084], [6.61, 0.115, 5.999], [5.707, 4.402, 0.195], [1.69, 2.274, 3.715], [5.853, 8.995, 3.108], [2.302, 4.586, 6.059]], "Si": [[9.113, 3.751, 4.844], [0.214, 4.816, 7.634], [1.815, 9.079, 1.293], [0.104, 9.088, 5.539], [8.909, 0.634, 7.525], [2.449, 6.517, 8.806], [0.959, 6.467, 4.861], [1.632, 0.41, 3.694], [9.236, 7.362, 2.068], [9.122, 2.793, 1.144], [0.561, 2.566, 8.182], [2.997, 8.917, 7.56], [9.328, 5.588, 0.675], [6.314, 7.713, 6.515], [7.251, 5.728, 8.953], [6.551, 5.994, 1.826], [3.177, 1.473, 0.693], [2.886, 3.724, 9.174], [9.213, 7.191, 7.727], [2.765, 1.783, 5.171]]}}, "run_times": ["melt and quenches on learned NEPs in LAMMPS, and an anneal on PET-MAD-S 1.6, 6 runs (100 atoms): 3,982 to 4,100 s each on 4 vCPUs (AMD EPYC).", "r²SCAN+rVV10 relaxation in VASP, 6 runs (100 atoms): 310 to 486 s each on 16 vCPUs (AMD EPYC, Intel Xeon).", "r²SCAN response to a field in VASP (100 atoms): 2,309 s on 16 vCPUs (AMD EPYC).", "r²SCAN+rVV10 force constants in VASP (100 atoms): 752 s on 16 vCPUs (AMD EPYC).", "r²SCAN+rVV10 elastic constants in VASP, 6 runs (100 atoms): 404 to 955 s each on 16 vCPUs (AMD EPYC, Intel Xeon).", "HSE06 levels in VASP, 4 runs (100 atoms): 43 to 228 s each on 16 vCPUs (AMD EPYC, Intel Xeon).", "r²SCAN optical spectrum in VASP, 4 runs (100 atoms): 189 to 366 s each on 16 vCPUs (AMD EPYC).", "r²SCAN response to a field in VASP, with no result, 3 runs: 43 to 49 s each on 16 vCPUs (AMD EPYC)."]}